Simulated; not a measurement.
{"formula": "CdSO4", "space_group": "Pmn2_1", "property": "the formation energy and the cohesive energy", "method": {"name": "the RPA on formation and cohesion, starting from the crystal as relaxed in r²SCAN", "program": "VASP 6.6.1", "as_run": ["VASP calculated the energy by the RPA, with exact exchange, on r²SCAN's orbitals, for the structure that r²SCAN relaxed, and moved no atom."], "by_quantity": ["formation energy, cohesive energy: RPA"], "in_general": "Exact exchange plus correlation in the random-phase approximation (RPA), on r²SCAN's orbitals, for the relaxed crystal, its elements and most free atoms, without vibrations. It takes metals and magnets. In our tests it missed 41 measured formation enthalpies by 0.05 eV per atom on average, and r²SCAN by 0.07. Twelve light insulators' cohesive energies were 0.1 to 0.4 eV per atom below the measurements in Goldzak et al. (2022). VASP gives the exchange and correlation energies. In a second check, our DFT code repeats them for the crystal and most elements, but no free atom. Our own scripts combine and extrapolate runs with several cutoffs, k-meshes, boxes and frozen cores.", "caveats": ["In our tests the RPA bound most nonmagnetic oxides and fluorides too weakly, usually by under 0.1 eV per atom, and at worst by about 0.2.", "The error is judged from the changes with the k-mesh and from tests against a second program. The cohesive energy's error also has an allowance for the free atoms, which is largest, and partly a guess, for an open d shell. Both errors leave out the RPA's own error.", "The RPA's orbitals, r²SCAN's and not PBEsol's, were chosen here partly because they matched measured energies and volumes slightly better, in tests that may have included this crystal.", "This is the usual orthorhombic CdSO₄. We have no sound structure of the trigonal form that has also been reported."]}, "notes": ["VASP calculated the energy by the RPA, with exact exchange, on r²SCAN's orbitals, for the structure that r²SCAN relaxed, and moved no atom.", "The error is judged from the changes with the k-mesh and from tests against a second program. The cohesive energy's error also has an allowance for the free atoms, which is largest, and partly a guess, for an open d shell. Both errors leave out the RPA's own error. Between two forms of one formula the elements cancel, which usually leaves an error of 0.01 to 0.025 eV per atom. The calculations went as far as 30 k-points for CdSO₄, with reduced cutoffs on the finest mesh."], "structure": {"cell": {"a": 6.578, "b": 4.712, "c": 4.741}, "sites": [["Cd", "2a", 0, 0.1389, 0], ["S", "2a", 0, 0.666, 0.478], ["O", "2a", 0, 0.3593, 0.4181], ["O", "2a", 0, 0.7005, 0.7879], ["O", "4b", 0.1796, 0.8066, 0.3478]], "relaxed_in": "r²SCAN", "starting_structure": "a measured one from the Crystallography Open Database"}, "values": {"formation_energy_by_the_RPA_in_eV_per_atom": -1.51, "cohesive_energy_by_the_RPA_in_eV_per_atom": 3.77}, "notes_on_the_results": {"notes": ["Formation energy by the RPA: −1.51 ± 0.03 eV per atom, from hcp Cd (space group P6_3/mmc), orthorhombic S₈ (space group Fddd) and O₂ molecules, whose energies were found beforehand. That form of S is over our size limit for this set-up of the RPA, so its energy is taken as that of rhombohedral S₆ (space group R-3), less the 40 meV per atom by which r²SCAN+rVV10 puts that above it. Solid Cd and S are as r²SCAN+rVV10 relaxed them.", "r²SCAN itself gives a formation energy of −1.533 eV per atom. In our tests the RPA bound most nonmagnetic oxides and fluorides too weakly, usually by under 0.1 eV per atom, and at worst by about 0.2.", "Cohesive energy by the RPA: 3.77 ± 0.05 eV per atom, from free atoms, without zero-point motion. For comparison, it gives 1.01 for hcp Cd, 2.73 for orthorhombic S₈ and 2.46 for O₂ molecules, in eV per atom.", "r²SCAN itself gives a cohesive energy of 4.10 eV per atom. On the same structure as the RPA, exact exchange alone gives 1.9 eV per atom."], "on_the_method": {"uncertainty_of_the_calculation": {"formation energy": "0.03 eV per atom", "cohesive energy": "0.05 eV per atom"}}}, "run_times": {"this_calculation": ["Choice of k-meshes: 1 s on 4 vCPUs (Intel Xeon).", "VASP, r²SCAN ground state, 4 runs (12 atoms): from 19 s (4 k-points) to 4.0 min (432 k-points) on 16 vCPUs, summing to 5.3 min.", "VASP, RPA@r²SCAN total energy with its ground state (12 atoms, 4 k-points, 540 eV cutoff, all bands, 360 eV response cutoff): 24 min on 32 vCPUs (Intel Xeon).", "VASP, RPA@r²SCAN total energy at reduced cutoffs with its ground state (12 atoms, 4 k-points, 400 eV cutoff, bands to 220 eV, 150 eV response cutoff): 1.7 min on 16 vCPUs (Intel Xeon).", "VASP, RPA@r²SCAN total energy at reduced cutoffs with its ground state, 2 runs (12 atoms, 400 eV cutoff, bands to 220 eV, 150 eV response cutoff): 8.1 min (18 k-points) and 13 min (30 k-points) on 32 vCPUs.", "Together these used 26 vCPU-hours."]}}